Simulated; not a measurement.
{"formula": "BaCu4Al2", "space_group": "I4/mcm", "property": "orbital make-up of the electronic states", "method": {"name": "r²SCAN, with Löwdin's projections of the states", "program": "our DFT code", "known_error": "In our tests on 61 crystals, our DFT code and VASP agreed within 0.05 eV on a centre and 1 point on a share nine times in ten, but another choice of orbitals often changes a share by 10 to 60% of itself, and typically moves a centre by 0.1 eV, or by 0.3 for an early metal's d and 0.7 for a metal's p."}, "notes": ["Our DFT code projects the states on free atoms' orbitals, made orthogonal by Löwdin's method, and our own script averages over energy, so counts and shares are approximate.", "A shell's centre is the mean energy of the middle 80% of its filled states, over all its element's atoms, and its marks are the means around their 10% and 90% points. Its count includes its share of the bonds, so a formally empty shell has one too.", "Energies are from the Fermi level, and states are counted down to −12 eV, or −17 for Ba 5p and Al 3p. A shell may have gaps between its marks, so its centre is a mean and needn't be a level. Weight in a distant band can pull a mark far out, and the centre too.", "Densities of states are of both spins, and are converged to about 5%, except beside narrow peaks and in dips. Those at the Fermi level are averaged over about 0.1 eV, so beside a steep edge they take in its tail.", "The rest of the states lies in shells that aren't named, such as most elements' outer s, or in no orbital, as between the atoms. Most metals' empty p shells aren't projected on, so their neighbours' counts and shares take in part of that weight.", "The empty d shell of Ba is projected on for the shares, and not for the counts.", "The d shell of Ba is wide enough to take in part of the neighbours' states, so its weight at the Fermi level can be too high.", "These states are calculated without spin–orbit coupling, which would split Ba 5p."], "structure": {"cell": {"a": 8.009, "c": 7.511}, "sites": [["Ba", "4a", 0, 0, 0.25], ["Cu", "16l", 0.1386, 0.6386, 0.1616], ["Al", "8h", 0.349, 0.849, 0]], "relaxed_in": "r²SCAN", "starting_structure": "a calculated one from the Alexandria database"}, "values": {"filled_shells": {"Ba 5p": {"electrons_per_atom": 5.9, "centre_eV": -13.49, "lower_mark_eV": -13.9, "upper_mark_eV": -11.9}, "Cu 3d": {"electrons_per_atom": 9.7, "centre_eV": -3.23, "lower_mark_eV": -4.2, "upper_mark_eV": -2.3}, "Al 3p": {"electrons_per_atom": 2.8, "centre_eV": -2.69, "lower_mark_eV": -6.4, "upper_mark_eV": -0.3}}, "states_at_the_fermi_level_per_eV_per_atom": 0.49, "mean_states_per_eV_per_atom_in_ranges_from_the_fermi_level": {"−1.5 to 0 eV": 0.44, "−0.3 to 0 eV": 0.49, "0 to 0.3 eV": 0.47, "0 to 1.5 eV": 0.32}, "shares_at_the_fermi_level_percent": {"Al 3p": 45, "Ba 5d": 21, "Cu 3d": 15, "the rest": 19}, "states_at_the_fermi_level_per_eV_per_atom_of_its_element": {"Ba 5d": 0.71, "Cu 3d": 0.13, "Al 3p": 0.78}}, "ground_state": {"method": "r²SCAN", "program": "our DFT code", "energy_above_hull_meV_per_atom": 64, "magnetic_order": "none"}, "notes_on_the_results": {"notes": ["Within 1.5 eV of the Fermi level the density of states, per eV and atom and averaged over about 0.1 eV, is highest (0.51) at −0.10 eV. Within 1.5 eV of the Fermi level it is lowest (0.19) at +1.00 eV."]}, "run_times": {"this_property": ["Our DFT code, r²SCAN single point with density of states, 2 runs (14 atoms, 7×7×7 k-mesh, 12×12×12 k-mesh for the density of states): 39 to 68 s each on 16 vCPUs (Intel Xeon).", "Of these, the runs added for the analysis of the shells (methods run: r²SCAN) used 10 vCPU-minutes.", "Of these, the runs added for the analysis of the Fermi level (methods run: r²SCAN) used 18 vCPU-minutes.", "A calculation may also rest on runs that weren't added for it."]}}